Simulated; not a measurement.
{"formula": "Rb2Ba3Cu2Sb2S10", "space_group": "C2/m", "property": "Seebeck coefficient against doping and temperature", "of": {"carriers": "electrons"}, "method": {"name": "Boltzmann equation at a constant relaxation time, on r²SCAN's bands with spin–orbit coupling and without rVV10", "program": "The DFT code and BoltzTraP2 26.3.1", "known_error": "In our only tests with gaps over 1 eV in r²SCAN, on three oxides and TiCoSb, whose gaps reach 2.2 eV, it fell short of all 14 measured coefficients, typically by a third. Our checks add no k-points between the lines that a note describes, so a value can occasionally be off by several times what they show, above all where many bands cross near an edge, as in a supercell."}, "notes": ["Each mass is that of one parabolic band with as many electrons and the same conductivity or Seebeck coefficient.", "The values without an axis are for grains of all orientations side by side. In so low a symmetry the axes are the conductivity's principal ones, which are found anew at each doping and temperature.", "While one sign of carrier conducts, the coefficient depends on how the relaxation time changes with energy, and not on its length. The second set of values has scattering in proportion to the density of states, which in doped crystals missed measurements by more, nearly always falling short, and sometimes had the wrong sign.", "The highest power factor is sought among the dopings of 10¹⁷ to 10²¹ per cm³ that give the coefficient the carriers' own sign, and leave the Fermi level within 0.5 eV of the gap.", "Doping only moves the Fermi level in the static crystal's bands, which is crude at 10²¹ per cm³. Phonon drag and polarons are left out, and whether the crystal can be so doped or so heated isn't calculated.", "The remaining notes are on the crystal's structure and ground state.", "r²SCAN+rVV10 puts Cu's and Ag's filled d levels too high, so such a compound's gap is typically 0.6 to 1.1 eV too narrow, and can close."], "structure": {"cell": {"a": 15.878, "b": 7.344, "c": 9.257, "beta": 116}, "sites": [["Rb", "4i", 0.2895, 0, 0.066], ["Ba", "2a", 0, 0, 0], ["Ba", "4i", 0.1664, 0, 0.5098], ["Cu", "4h", 0, 0.2927, 0.5], ["Sb", "4i", 0.4331, 0, 0.7814], ["S", "4i", 0.3825, 0, 0.4919], ["S", "8j", 0.0653, 0.1464, 0.738], ["S", "8j", 0.1698, 0.2551, 0.2198]], "relaxed_in": "r²SCAN+rVV10", "starting_structure": "a calculated one from the Open Quantum Materials Database"}, "values": {"net_doping_per_cm3": [1e+18, 1e+19, 1e+20, 1e+21], "seebeck_coefficient_microvolt_per_K": {"300 K": [-608, -410, -218, -62], "600 K": [-686, -487, -290, -100], "900 K": [-720, -524, -326, -131]}, "seebeck_coefficient_with_scattering_by_density_of_states_microvolt_per_K": {"300 K": [-556, -358, -163, -9], "600 K": [-640, -442, -246, -77], "900 K": [-697, -501, -305, -130]}, "seebeck_coefficient_by_axis_microvolt_per_K": {"best conducting": {"300 K": [-616, -419, -227, -73], "600 K": [-692, -494, -296, -102], "900 K": [-717, -522, -324, -122]}, "second": {"300 K": [-597, -399, -206, -43], "600 K": [-670, -472, -274, -84], "900 K": [-710, -513, -315, -123]}, "third": {"300 K": [-600, -402, -208, -47], "600 K": [-690, -492, -296, -129], "900 K": [-749, -555, -359, -182]}}, "conductivity_over_relaxation_time_1e18_per_ohm_m_s": {"300 K": [0.024, 0.24, 2.3, 15], "600 K": [0.015, 0.15, 1.5, 11], "900 K": [0.011, 0.11, 1.1, 8.5]}, "conductivity_over_relaxation_time_by_axis_1e18_per_ohm_m_s": {"best conducting": {"300 K": [0.04, 0.4, 3.9, 28], "600 K": [0.028, 0.28, 2.7, 20], "900 K": [0.02, 0.2, 2.0, 16]}, "second": {"300 K": [0.023, 0.23, 2.1, 12], "600 K": [0.013, 0.13, 1.2, 8.1], "900 K": [0.0089, 0.088, 0.85, 6.3]}, "third": {"300 K": [0.0095, 0.094, 0.89, 4.6], "600 K": [0.0058, 0.057, 0.55, 3.9], "900 K": [0.0045, 0.045, 0.44, 3.8]}}, "undoped_seebeck_coefficient_microvolt_per_K": {"900 K": -326}, "undoped_seebeck_coefficient_with_scattering_by_density_of_states_microvolt_per_K": {"900 K": -424}, "undoped_seebeck_coefficient_by_axis_microvolt_per_K": {"best conducting": {"900 K": -224}, "second": {"900 K": -708}, "third": {"900 K": -251}}, "undoped_conductivity_over_relaxation_time_1e18_per_ohm_m_s": {"900 K": 0.00095}, "undoped_conductivity_over_relaxation_time_by_axis_1e18_per_ohm_m_s": {"best conducting": {"900 K": 0.0018}, "second": {"900 K": 0.00058}, "third": {"900 K": 0.00041}}, "undoped_carriers_of_each_sign_per_cm3": {"900 K": 5.7e+16}, "fermi_level_above_the_conduction_band_bottom_eV": {"300 K": [-0.12, -0.06, 0.0, 0.1], "600 K": [-0.31, -0.19, -0.07, 0.08], "900 K": [-0.52, -0.34, -0.16, 0.05]}, "conductivity_mass_in_electron_masses": {"300 K": [1.2, 1.2, 1.2, 1.9], "600 K": [1.8, 1.8, 1.9, 2.6], "900 K": [2.5, 2.5, 2.6, 3.3]}, "seebeck_mass_in_electron_masses": {"300 K": [2.4, 2.4, 2.4, 2.1], "600 K": [2.2, 2.2, 2.2, 1.8], "900 K": [2.0, 2.0, 1.9, 1.7]}, "highest_power_factor_over_relaxation_time_1e10_W_per_m_K2_s": {"300 K": 12, "600 K": 16, "900 K": 17}, "doping_at_that_power_factor_per_cm3": {"300 K": 2e+20, "600 K": 3e+20, "900 K": 5e+20}, "seebeck_coefficient_at_that_power_factor_microvolt_per_K": {"300 K": -163, "600 K": -188, "900 K": -192}, "gap_of_these_bands_eV": 1.51}, "ground_state": {"method": "r²SCAN+rVV10", "program": "dft", "energy_above_hull_meV_per_atom": 0, "magnetic_order": "none"}, "notes_on_the_results": {"notes": ["The bands have a gap of 1.51 eV, against a gap of 1.52 eV without spin–orbit coupling.", "Within 0.3 eV of their bottom, the conduction bands have minima at a point near k = (0.68, 0.32, 0.08) (2 valleys) and at a point near k = (0.98, 0.25, 0) (2 valleys, 0.17 eV higher). Here k is in the reciprocal axes of the conventional cell. Valleys with a barrier of under 15 meV between them count as one. Where two bands cross, the interpolation can make the crossing look like a valley.", "The sums count the calculated bands' states within 1.2 eV of the band edges, with BoltzTraP2's limit on the Fermi function's argument (fd._FD_XMAX) set to 60. For the second set, our script finds the mean squared velocity at each energy in bins of 0.005 meV, on up to eight randomly shifted k-meshes.", "BoltzTraP2 interpolated the bands from 1,612 k-points that symmetry leaves distinct, and misses further points near the edges by about 1 meV. The crystal's lattice planes lie up to 8.3 Å apart, so each k-point near a band edge was put on a line of 16 across the zone, at right angles to those planes. As a check, the sums were repeated with lines of half as many, and with a Fourier series that is smoother from one line to the next, each time with other random shifts. That changes the given tables of Seebeck coefficients and conductivities by 1% or less, with a coefficient's size taken as at least 86 μV/K and at most 500.", "The undoped values hang on the gap, and the coefficient above all on the assumption that electrons and holes have the same relaxation time. At 900 K they hold only for a perfect crystal, since a real one's defects can outnumber so few carriers. At 300 and 600 K so few carriers cross the gap that they aren't given."]}, "run_times": {"this_property": ["r²SCAN single point (19 atoms, 3×3×3 k-mesh): 17 s on 4 vCPUs (AMD EPYC).", "r²SCAN single point (19 atoms, 100 k-points): 13 s on 16 vCPUs (AMD EPYC).", "r²SCAN single point with band energies, 3 runs (19 atoms, 3×3×3 k-mesh): from 11 s (bands at 17 k-points) to 17 s (bands at 60 k-points) on 16 vCPUs (AMD EPYC), summing to 43 s.", "r²SCAN+SOC single point with band energies, 2 runs (19 atoms, 3×3×3 k-mesh): 26 s (bands at 31 k-points) and 1.8 min (bands at 190 k-points) on 16 vCPUs (AMD EPYC).", "r²SCAN+SOC single point with band energies, 7 runs (19 atoms, 3×3×3 k-mesh): from 2.4 min (bands at 204 k-points) to 3.6 min (bands at 205 k-points) on 16 vCPUs (Intel Xeon), summing to 20 min.", "BoltzTraP2, band interpolation and Boltzmann transport, 3 runs (19 atoms, 12 bands): from 10 s (812 irreducible k-points) to 18 s (1,612 irreducible k-points) on 4 vCPUs, summing to 43 s.", "BoltzTraP2, band interpolation and search for valleys (19 atoms, 12 bands, 185 irreducible k-points): 2 s on 4 vCPUs (AMD EPYC).", "Together these used 6.2 vCPU-hours."]}}